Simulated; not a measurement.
{"formula": "CuNb4Se8", "space_group": "C2/m", "property": "Bader charges", "method": {"name": "r²SCAN+rVV10, with Bader's analysis of the density", "program": "our DFT code", "known_error": "In our tests on over 100 crystals, our DFT code's and VASP's mean charges of an element differed by 0.01 e in the median, and by about 0.3 e at most, in perchlorates, where our DFT code's match a calculation with all the electrons."}, "notes": ["Sites are numbered by element in the order of the structure's list, and are given only where an element's atoms differ by 0.05 e or more.", "A Bader charge is not an oxidation state: in a salt it's usually smaller, and in an alloy it also counts how the atoms share the space.", "Our own script averages the atoms' charges, and gives any maximum of the density on a bond between two like atoms of a non-metal or metalloid to those atoms.", "Electrons between the atoms, as in an electride, count as an atom's unless the density has a maximum there."], "caution": "The crystal's structure or ground state is in some doubt; see the notes after the results.", "values": {"mean_charges_e": {"Cu": 0.54, "Nb": 1.46, "Se": -0.8}, "charges_of_unlike_sites_e": {"Se1": -0.82, "Se2": -0.75, "Se3": -0.76, "Se4": -0.86}, "mean_basin_volumes_Å3": {"Cu": 11.5, "Nb": 14.1, "Se": 24.8}}, "structure": {"cell": {"a": 26.045, "b": 3.489, "c": 6.026, "beta": 103.08}, "sites": [["Cu", "2a", 0, 0, 0], ["Nb", "4i", 0.1253, 0, 0.1136], ["Nb", "4i", 0.3745, 0, 0.3593], ["Se", "4i", 0.0583, 0, 0.7191], ["Se", "4i", 0.192, 0, 0.8588], ["Se", "4i", 0.3112, 0, 0.642], ["Se", "4i", 0.4388, 0, 0.7638]], "relaxed_in": "r²SCAN+rVV10", "starting_structure": "a calculated one from the Materials Project"}, "ground_state": {"method": "r²SCAN+rVV10", "program": "our DFT code", "energy_above_hull_meV_per_atom": 14, "magnetic_order": "none"}, "notes_on_the_results": {"notes": ["The remaining notes are on the crystal's structure and ground state.", "Another structure of this formula, one from our own calculations in space group Pm, lies 10 meV per atom below the crystal."]}, "run_times": {"this_property": ["Our DFT code, r²SCAN+rVV10 single point with Bader charges (13 atoms, 320 k-points): 29 s on 16 vCPUs (AMD EPYC)."]}}